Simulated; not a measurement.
{"formula": "MoNiRh", "space_group": "Imm2", "property": "electric field gradients and quadrupole couplings", "method": {"name": "r²SCAN", "program": "our DFT code", "known_error": "In our tests on 74 crystals, 83 quadrupole couplings of various elements lay typically 10% from the measured ones, and within 25% four times in five, though small ones can be far off."}, "notes": ["The gradients are for atoms at rest. Vzz is the tensor's principal value of largest size. A coupling is the size of eQVzz/h, for the isotope's tabulated quadrupole moment Q (Stone, IAEA, INDC(NDS)-0833, 2021).", "The gradient at Ni is less sure than the known error says. In our repeats of gradients over 0.3 × 10²¹ V/m² that passed our other checks, our DFT code's and VASP's sizes differed by over a quarter at 17 of 48 sites of Ni and 12 of 44 of Ir, against 4% of all others."], "caution": "Some of these results are doubtful; see the notes after them.", "structure": {"cell": {"a": 2.683, "b": 3.719, "c": 7.939}, "sites": [["Mo", "2a", 0, 0, 0], ["Ni", "2a", 0, 0, 0.3366], ["Rh", "2a", 0, 0, 0.6724]], "relaxed_in": "r²SCAN", "starting_structure": "a calculated one from the Alexandria database"}, "values": {"sites": {"Mo": {"Vzz_1e21_V_per_m2": -1.67, "asymmetry": 0.83, "Vzz_axis": "along b", "isotope": "95Mo", "quadrupole_coupling_size_MHz": 0.889, "highest_NQR_line_MHz": 0.242}, "Ni": {"Vzz_1e21_V_per_m2": 0.92, "asymmetry": 0.27, "isotope": "61Ni", "quadrupole_coupling_size_MHz": 3.61, "highest_NQR_line_MHz": 1.83}, "Rh": {"Vzz_1e21_V_per_m2": 4.17, "asymmetry": 0.51}}}, "ground_state": {"method": "r²SCAN", "program": "our DFT code", "energy_above_hull_meV_per_atom": 19, "magnetic_order": "none"}, "notes_on_the_results": {"notes": ["By Löwdin's projections, Mo's d orbitals hold 5.27 electrons, and dxy + dx²−y² − (dxz + dyz)/2 − dz² is +0.02, with z along the axis of Vzz. These counts move charge from anions to cations, so they compare only between sites with like neighbours, and to about 0.03 electron. A positive imbalance makes Vzz more positive, but uneven p orbitals, which aren't counted, often outweigh it.", "At Ni and Rh, a coarser mesh of k-points may change the gradient by up to a quarter, or by 0.04 × 10²¹ V/m² where it is small.", "Where the asymmetry is near 1, Vzz's sign and axis say little."]}, "run_times": {"this_property": ["Our DFT code, r²SCAN single point with electric field gradients (3 atoms, 24,696 k-points): 36 s on 16 vCPUs (AMD EPYC).", "Our DFT code, r²SCAN single point with electric field gradients (3 atoms, 10,240 k-points): 57 s on 4 vCPUs (AMD EPYC).", "Our DFT code, r²SCAN single point (3 atoms, 5,184 k-points): 46 s on 4 vCPUs (AMD EPYC).", "Together these used 16 vCPU-minutes."]}}